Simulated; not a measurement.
{"formula": "SrCu2F8", "space_group": "I422", "property": "second-order optical susceptibility", "method": {"name": "the symmetry of the structure as r²SCAN relaxed it, within 0.03 Å", "program": "dft", "known_error": "It is exact for that structure, but the relaxation can lose a weak distortion, and can't find one that the starting structure's symmetry forbids."}, "notes": ["It is zero at low frequency, since the point group allows only d₁₄ = −d₂₅, which Kleinman's symmetry forbids there. At higher frequencies d₁₄ needn't be zero.", "The remaining notes are on the crystal's structure and ground state.", "In our tests on oxides and fluorides of Cu or Ag that is beyond divalent, the gap in r²SCAN was typically 45 to 65% narrower than HSE06's, which may itself be too wide."], "caution": "Some of these results are doubtful; see the notes after them.", "structure": {"cell": {"a": 5.426, "c": 10.891}, "sites": [["Sr", "2a", 0, 0, 0], ["Cu", "4d", 0, 0.5, 0.25], ["F", "16k", 0.1596, 0.3334, 0.8626]], "relaxed_in": "r²SCAN", "starting_structure": "a calculated one, made by putting other elements into a structure from the Materials Project or the Crystallography Open Database and relaxing it with the learned potential PET-OMat"}, "values": {"powder_d_pm_per_V": 0.0, "largest_d_with_pump_and_harmonic_polarised_alike_pm_per_V": 0.0}, "ground_state": {"method": "r²SCAN", "program": "dft", "energy_above_hull_meV_per_atom": 61, "magnetic_order": "none"}, "notes_on_the_results": {"notes": ["A vibration at Γ is imaginary, at 35i cm⁻¹, so in r²SCAN the crystal would distort, unless zero-point motion or heat holds it. The values are for the structure as it stands.", "The remaining notes are on the crystal's structure and ground state.", "Another structure of this formula, one from Alexandria in space group C2, lies 7 meV per atom below the crystal."]}}